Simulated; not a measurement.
{"material": "amorphous SiO₂/largely crystalline HfO₂ with an oxide layer of 75% Al and 25% V", "family": "dipole layers between amorphous silica and largely crystalline hafnia", "design": {"dopant": "V", "codopant": "Al", "share": 75}, "added_cations_1e14_per_cm2": {"Al": 5.44, "V": 1.81}, "method": "Learned potentials made this structure. NEP89 quenched the two films, and PET-MAD relaxed them, and then, with every mass set to 25 u, melted the middle of the stack at 5000 K, held it at 3200 K for 4.5 ps, cooled it to 1400 K in 9 ps and then to 100 K, and relaxed it. r²SCAN at 500 eV (PAW, Γ point, dipole correction) then relaxed it for up to 12 steps, towards 0.12 eV/Å. Atoms tagged 0 stayed where the potentials put them, and those tagged 2 moved as one body. The undoped stacks' and crystalline oxides' values were calculated beforehand in the DFT code, with the same PAW files. A threshold shift is the vacuum step of a blank, which is the same stack with a layer of HfO₂, less this stack's.", "check_against_measurements": "This method missed its check: for six elements, differences between mean shifts were 0.32 V off, where 0.25 was allowed and predicting no change gives 0.44. That supports a large change's direction, and not its size. The other quantities are unchecked. Measured with Al alone, in other stacks: +40 mV for each 10¹⁴/cm² (Suarez-Segovia et al., IEEE Electron Device Letters), and +0.12 V for 0.56 nm of its oxide (Zheng et al., IEEE Transactions on Electron Devices, 2022). No measured shift was compared for V.", "limits": "There is no silicon channel, gate metal or fixed charge, and the layer was put at the interface by hand. The potentials have no explicit long-range electrostatics. PET-MAD's energies favour large dipoles more than r²SCAN's do, so it probably exaggerates differences between layers. The slab's free faces can set its gap. The melt's height is fixed by an assumed volume for each oxide, which the added thickness mostly repeats.", "note": "This is one small glass. Its step scatters from glass to glass by 0.6 to 1.2 V, depending on the layer, so only the mean of many is a prediction. A state's shares are as the DFT code divides it among the atoms, and another division would give other shares.", "zero_of_the_shifts": "The blank only adds HfO₂ to HfO₂, which should shift nothing, yet its vacuum step lies 0.26 ± 0.05 V from that of the stack with no layer, for an unknown cause. So the zero of these shifts is unsure by about that much, and those from the blank were mostly more negative than the measured ones.", "threshold_shift_of_all_cells_V": {"mean": 0.284, "standard_error": 0.077, "cells": 127, "mean_from_the_stack_with_no_layer": 0.555}, "r2SCAN": {"vacuum_step_hafnia_less_silica_eV": -1.909, "slab_gap_eV": 2.422, "highest_filled_state_shares": {"O": 0.95, "Si": 0.01, "Hf": 0.04, "Al": 0.0, "V": 0.0}, "lowest_empty_state_shares": {"O": 0.21, "Si": 0.0, "Hf": 0.03, "Al": 0.0, "V": 0.76}, "threshold_shift_V": 0.229, "largest_force_left_eV_per_angstrom": 0.06, "dopants": {"Al": {"effective_coordination_number": 4.02, "oxygen_bond_angstrom": 1.8, "share_of_its_oxygens_on_Si": 0.5, "share_of_its_oxygens_on_Hf": 0.44}, "V": {"effective_coordination_number": 3.55, "oxygen_bond_angstrom": 1.702, "share_of_its_oxygens_on_Si": 0.25, "share_of_its_oxygens_on_Hf": 0.62}}, "Si_O_Si_bridges": 41, "oxygens_on_one_Si": 14, "O_O_bonds": 0}, "structure_from_the_learned_potentials": {"cell_angstrom": [10.5, 10.5, 29.0], "elements": "O O Si O O Si O Si Si O O O Si O O O O O O O O O O Si O O O O O Si Si O Si Si O O O O Si O O O O Si Si O Si Si Si O O Si Si O Si O O O Si O O O Si O Si O O Si O O O Si O O Hf O O O Hf O Hf O O O O O O Hf O O Hf O O O O O Hf O Hf O Hf O Hf O Hf Hf O Hf Hf Hf O Hf O O Hf O O Hf O Hf O Hf O O O O O O O O Hf Hf O Hf O O O O Hf O Hf O O O O Al O O O O O O Al V O V O O O O Al Al Al O O Al", "tags": "1011100100000111101111000110011001011110001000101000001011010010000110101212212112111221121111211222112222122221212121221122122111121112222112121111111111111111111111", "positions_angstrom": [[4.016, 2.942, 11.857], [4.267, 9.809, 8.807], [3.408, 1.465, 11.633], [10.08, 2.926, 13.555], [2.156, 1.326, 12.77], [1.011, 0.326, 6.76], [6.202, 9.382, 6.887], [8.232, 0.404, 11.948], [4.406, 6.244, 7.229], [1.91, 1.123, 5.659], [3.037, 5.492, 7.62], [6.726, 3.792, 5.199], [10.164, 8.204, 6.647], [1.11, 6.444, 9.994], [7.998, 9.479, 11.216], [8.335, 9.401, 16.932], [8.649, 3.767, 11.431], [7.624, 4.59, 7.617], [2.545, 9.183, 10.612], [6.75, 6.586, 13.799], [1.461, 2.78, 15.692], [2.809, 1.218, 10.126], [8.337, 10.475, 7.878], [10.288, 6.881, 9.189], [7.386, 8.302, 8.926], [1.814, 3.979, 9.346], [7.847, 0.422, 13.504], [5.408, 3.419, 7.481], [9.9, 5.67, 8.183], [5.882, 6.717, 12.418], [3.323, 5.439, 15.267], [10.489, 1.35, 7.466], [3.357, 1.663, 6.185], [1.619, 5.026, 10.562], [8.288, 2.269, 6.546], [3.008, 5.317, 11.306], [5.394, 5.219, 12.129], [4.397, 0.254, 11.978], [7.864, 8.093, 10.441], [9.252, 4.658, 5.695], [2.946, 2.609, 7.466], [0.332, 9.541, 6.034], [6.759, 7.196, 11.183], [2.288, 4.052, 7.795], [7.985, 3.82, 6.227], [8.599, 2.178, 9.181], [7.793, 2.806, 10.44], [4.647, 9.438, 7.266], [2.797, 10.236, 9.389], [0.233, 6.815, 6.012], [1.908, 10.267, 7.984], [6.268, 4.406, 8.47], [8.918, 1.454, 7.784], [4.84, 5.424, 5.863], [1.15, 4.207, 16.367], [10.433, 8.205, 8.262], [4.642, 7.819, 12.641], [6.563, 3.731, 9.89], [7.622, 9.087, 7.541], [9.212, 7.196, 10.36], [4.16, 0.255, 6.413], [5.475, 5.844, 8.437], [9.762, 4.201, 12.516], [4.175, 7.852, 7.019], [10.364, 5.351, 6.651], [8.543, 8.26, 6.488], [1.026, 4.237, 6.794], [3.966, 4.494, 12.314], [3.516, 4.687, 13.835], [4.233, 2.712, 5.269], [7.27, 1.53, 11.255], [5.255, 3.833, 5.884], [3.967, 4.523, 16.423], [6.661, 0.739, 23.74], [6.807, 2.524, 19.671], [6.664, 4.238, 23.75], [1.41, 0.737, 23.741], [8.014, 4.22, 19.978], [2.705, 9.479, 23.372], [8.005, 0.55, 19.337], [6.757, 5.929, 19.615], [9.431, 2.487, 21.981], [5.569, 0.797, 20.112], [8.682, 8.421, 13.943], [5.58, 2.551, 17.889], [9.103, 7.739, 23.793], [6.709, 5.985, 21.789], [4.062, 4.125, 18.363], [8.85, 1.402, 16.087], [6.706, 9.489, 21.783], [9.408, 4.322, 18.409], [1.709, 4.351, 17.916], [0.383, 7.664, 20.248], [5.469, 7.773, 20.213], [6.71, 2.495, 21.787], [8.759, 6.782, 15.866], [9.443, 0.559, 17.986], [1.458, 5.983, 21.789], [2.708, 2.483, 23.374], [6.662, 7.74, 23.742], [6.61, 9.534, 19.662], [10.485, 2.303, 18.278], [7.957, 9.485, 23.367], [4.178, 9.481, 21.981], [0.044, 0.737, 22.267], [7.958, 2.485, 23.371], [5.077, 6.079, 18.402], [7.958, 5.986, 23.374], [2.707, 5.98, 23.376], [0.043, 7.736, 22.268], [3.851, 7.733, 23.799], [4.199, 0.642, 17.603], [3.856, 4.231, 23.801], [9.8, 0.782, 11.742], [5.292, 7.733, 22.271], [10.479, 9.316, 18.181], [4.18, 5.983, 21.988], [7.443, 9.958, 15.159], [1.41, 7.732, 23.744], [0.047, 4.236, 22.271], [6.886, 3.423, 15.422], [1.411, 9.353, 19.637], [9.102, 0.733, 23.792], [9.429, 9.487, 21.975], [2.839, 4.441, 19.982], [3.85, 0.728, 23.794], [1.46, 2.493, 21.787], [2.728, 7.519, 19.118], [0.198, 4.246, 20.103], [0.574, 0.71, 20.111], [1.468, 5.968, 19.617], [5.297, 4.235, 22.275], [3.192, 2.217, 18.556], [1.506, 2.631, 19.588], [5.513, 4.127, 20.025], [4.183, 2.485, 21.987], [1.456, 9.484, 21.785], [9.106, 4.234, 23.795], [5.292, 0.733, 22.269], [7.968, 5.783, 18.026], [9.067, 7.606, 17.774], [1.413, 4.236, 23.749], [5.243, 9.244, 18.151], [9.43, 5.986, 21.985], [3.845, 6.949, 15.297], [4.427, 7.712, 18.741], [10.458, 6.179, 18.213], [2.863, 10.157, 18.645], [6.224, 0.795, 16.219], [0.528, 0.71, 14.561], [0.634, 4.379, 11.679], [2.959, 9.344, 13.765], [10.265, 2.328, 15.347], [7.011, 2.336, 16.55], [3.311, 0.518, 15.901], [8.451, 6.817, 14.231], [5.806, 9.014, 14.913], [1.697, 5.479, 15.534], [8.022, 2.786, 17.988], [9.368, 5.55, 13.319], [4.313, 8.335, 14.432], [0.358, 1.383, 12.922], [3.57, 9.209, 12.035], [9.99, 4.049, 16.34], [7.864, 7.91, 19.362], [2.312, 0.397, 14.487]]}, "structure_after_r2SCAN": {"cell_angstrom": [10.5, 10.5, 29.0], "elements": "O O Si O O Si O Si Si O O O Si O O O O O O O O O O Si O O O O O Si Si O Si Si O O O O Si O O O O Si Si O Si Si Si O O Si Si O Si O O O Si O O O Si O Si O O Si O O O Si O O Hf O O O Hf O Hf O O O O O O Hf O O Hf O O O O O Hf O Hf O Hf O Hf O Hf Hf O Hf Hf Hf O Hf O O Hf O O Hf O Hf O Hf O O O O O O O O Hf Hf O Hf O O O O Hf O Hf O O O O Al O O O O O O Al V O V O O O O Al Al Al O O Al", "tags": "1011100100000111101111000110011001011110001000101000001011010010000110101212212112111221121111211222112222122221212121221122122111121112222112121111111111111111111111", "positions_angstrom": [[3.995, 2.779, 11.782], [4.267, 9.809, 8.807], [3.372, 1.308, 11.614], [10.048, 2.728, 13.48], [2.118, 1.148, 12.744], [1.011, 0.326, 6.76], [6.202, 9.382, 6.887], [8.134, 0.295, 11.923], [4.406, 6.244, 7.229], [1.91, 1.123, 5.659], [3.037, 5.492, 7.62], [6.726, 3.792, 5.199], [10.164, 8.204, 6.647], [1.088, 6.403, 10.013], [7.85, 9.351, 11.27], [8.131, 9.121, 16.933], [8.566, 3.651, 11.461], [7.624, 4.59, 7.617], [2.509, 9.053, 10.531], [6.698, 6.381, 13.694], [1.369, 2.48, 15.594], [2.732, 1.118, 10.129], [8.337, 10.475, 7.878], [10.288, 6.881, 9.189], [7.386, 8.302, 8.926], [1.777, 3.936, 9.324], [7.758, 0.297, 13.484], [5.408, 3.419, 7.481], [9.9, 5.67, 8.183], [5.839, 6.54, 12.306], [3.237, 5.204, 15.156], [10.489, 1.35, 7.466], [3.357, 1.663, 6.185], [1.563, 4.958, 10.547], [8.288, 2.269, 6.546], [2.959, 5.195, 11.29], [5.366, 5.044, 12.001], [4.351, 0.081, 11.924], [7.822, 8.006, 10.428], [9.252, 4.658, 5.695], [2.946, 2.609, 7.466], [0.332, 9.541, 6.034], [6.736, 7.027, 11.092], [2.288, 4.052, 7.795], [7.985, 3.82, 6.227], [8.599, 2.178, 9.181], [7.731, 2.727, 10.427], [4.647, 9.438, 7.266], [2.775, 10.163, 9.368], [0.233, 6.815, 6.012], [1.908, 10.267, 7.984], [6.268, 4.406, 8.47], [8.918, 1.454, 7.784], [4.84, 5.424, 5.863], [1.044, 3.931, 16.204], [10.433, 8.205, 8.262], [4.587, 7.617, 12.54], [6.535, 3.684, 9.871], [7.622, 9.087, 7.541], [9.208, 7.179, 10.359], [4.16, 0.255, 6.413], [5.475, 5.844, 8.437], [9.733, 4.036, 12.492], [4.175, 7.852, 7.019], [10.364, 5.351, 6.651], [8.543, 8.26, 6.488], [1.026, 4.237, 6.794], [3.945, 4.327, 12.22], [3.514, 4.477, 13.743], [4.233, 2.712, 5.269], [7.197, 1.42, 11.194], [5.255, 3.833, 5.884], [3.868, 4.255, 16.287], [6.445, 0.405, 23.537], [6.63, 2.207, 19.484], [6.448, 3.904, 23.547], [1.194, 0.403, 23.537], [7.822, 3.905, 19.81], [2.49, 9.145, 23.168], [7.839, 0.284, 19.225], [6.567, 5.616, 19.443], [9.215, 2.153, 21.778], [5.363, 0.459, 19.878], [8.634, 8.227, 13.892], [5.406, 2.242, 17.714], [8.887, 7.405, 23.589], [6.493, 5.651, 21.585], [3.889, 3.798, 18.206], [8.745, 1.078, 15.997], [6.49, 9.154, 21.58], [9.222, 4.034, 18.224], [1.614, 4.091, 17.749], [0.159, 7.327, 20.027], [5.267, 7.475, 20.016], [6.494, 2.161, 21.583], [8.601, 6.551, 15.797], [9.333, 0.25, 17.928], [1.242, 5.649, 21.585], [2.492, 2.148, 23.171], [6.446, 7.406, 23.538], [6.461, 9.209, 19.453], [10.32, 2.041, 18.092], [7.742, 9.151, 23.163], [3.962, 9.147, 21.778], [-0.172, 0.402, 22.063], [7.742, 2.151, 23.167], [4.89, 5.761, 18.252], [7.742, 5.652, 23.17], [2.491, 5.646, 23.172], [-0.173, 7.402, 22.064], [3.635, 7.399, 23.595], [4.088, 0.333, 17.528], [3.64, 3.897, 23.597], [9.706, 0.628, 11.674], [5.076, 7.399, 22.067], [10.38, 8.997, 17.966], [3.964, 5.649, 21.784], [7.377, 9.689, 15.067], [1.194, 7.398, 23.54], [-0.169, 3.902, 22.068], [6.76, 3.063, 15.211], [1.261, 8.998, 19.452], [8.887, 0.399, 23.588], [9.214, 9.153, 21.772], [2.643, 4.085, 19.848], [3.635, 0.394, 23.59], [1.244, 2.158, 21.584], [2.542, 7.195, 18.922], [0.006, 3.936, 19.904], [0.314, 0.358, 19.859], [1.3, 5.634, 19.428], [5.081, 3.901, 22.071], [3.005, 1.902, 18.398], [1.333, 2.325, 19.414], [5.318, 3.801, 19.852], [3.967, 2.151, 21.784], [1.24, 9.15, 21.581], [8.89, 3.9, 23.591], [5.076, 0.399, 22.065], [7.8, 5.508, 17.882], [8.934, 7.324, 17.711], [1.198, 3.901, 23.546], [5.097, 8.899, 17.946], [9.215, 5.652, 21.781], [3.732, 6.728, 15.221], [4.245, 7.399, 18.54], [10.309, 5.84, 18.008], [2.766, 9.843, 18.6], [6.097, 0.474, 16.123], [0.424, 0.444, 14.432], [0.573, 4.261, 11.625], [2.89, 9.123, 13.659], [10.159, 2.031, 15.264], [6.875, 2.015, 16.382], [3.181, 0.193, 15.841], [8.378, 6.614, 14.158], [5.75, 8.753, 14.765], [1.602, 5.19, 15.359], [7.836, 2.523, 17.804], [9.361, 5.382, 13.316], [4.229, 8.1, 14.335], [0.312, 1.193, 12.824], [3.531, 9.03, 11.949], [9.883, 3.757, 16.175], [7.713, 7.58, 19.294], [2.211, 0.145, 14.407]]}, "run_times": ["melt and quench of 2 cells with the learned potential PET-MAD, 64 runs (166 atoms): 2,394 to 5,449 s each on 4 vCPUs (AMD EPYC, Intel Xeon).", "r²SCAN relaxation, 128 runs (166 atoms): 111 to 646 s each on 16 vCPUs (AMD EPYC, Intel Xeon).", "HSE06 single point, 4 runs (166 atoms): 408 to 1,117 s each on 16 vCPUs (AMD EPYC, Intel Xeon)."]}